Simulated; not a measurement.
{"formula": "C13H10N2O8", "space_group": "P-1", "property": "relaxed structure and formation energy", "method": {"name": "r²SCAN+rVV10", "program": "dft", "known_error": "On molecular and organic crystals with hydrogen in our tests, none with a Hubbard U, it put 14 formation energies 0.1 eV per atom below their measured enthalpies, and made volumes 5% too small, on average. Its competing phases and elements may have used any of our builds. Put on one zero, their energies agreed within 0.13 meV per atom in nine of ten, but about one magnetic run in fifty ended in another state."}, "notes": ["The hull is built from a list of measured and predicted phases of these elements, in the same method. Most of those were relaxed by a learned potential and then loosely by DFT, which in a few left the potential's cell as it was.", "The formation energy leaves out zero-point energy, which matters with so much hydrogen, and in our tests those of compounds rich in N–H bonds lay 0.06 to 0.19 eV per atom below their measured enthalpies.", "The cohesive energy is relative to free atoms, and not to free molecules.", "An organic compound can lie far above the hull and still keep, since its bonds change only over high barriers.", "The groups are judged by their atoms' distances, and leave out bonds to metals.", "A label such as C1 counts that element's sites, in the structure's order.", "The formation energy is relative to graphite, H₂ molecules, O₂ molecules and N₂ molecules.", "Our list of phases has no other structure of this formula, so none was compared.", "In a crystal of molecules, the gap in r²SCAN+rVV10 was typically 35 to 45% narrower than by G₀W₀ in our tests."], "structure": {"cell": {"a": 7.505, "b": 9.61, "c": 9.743, "alpha": 88.08, "beta": 67.23, "gamma": 70.16}, "sites": [["C", "2i", 0.0392, 0.3301, 0.0667], ["C", "2i", 0.2266, 0.7065, 0.3329], ["C", "2i", 0.2666, 0.5669, 0.7471], ["C", "2i", 0.2548, 0.0367, 0.6914], ["C", "2i", 0.2493, 0.8847, 0.4995], ["C", "2i", 0.2548, 0.0218, 0.5372], ["C", "2i", 0.2523, 0.2832, 0.4506], ["C", "2i", 0.2603, 0.1258, 0.4304], ["C", "2i", 0.2593, 0.8451, 0.3606], ["C", "2i", 0.2979, 0.6006, 0.8684], ["C", "2i", 0.279, 0.0818, 0.2887], ["C", "2i", 0.2838, 0.9427, 0.2507], ["C", "2i", 0.333, 0.8968, 0.0907], ["H", "2i", 0.0202, 0.3957, 0.2753], ["H", "2i", 0.0807, 0.6994, 0.0873], ["H", "2i", 0.2042, 0.2855, 0.0026], ["H", "2i", 0.239, 0.9575, 0.9297], ["H", "2i", 0.2354, 0.8082, 0.5835], ["H", "2i", 0.2276, 0.5154, 0.3991], ["H", "2i", 0.2802, 0.2333, 0.6575], ["H", "2i", 0.2992, 0.158, 0.2047], ["H", "2i", 0.3724, 0.5165, 0.6358], ["H", "2i", 0.4369, 0.5894, 0.8832], ["O", "2i", 0.1699, 0.69, 0.2344], ["O", "2i", 0.2031, 0.9867, 0.0395], ["O", "2i", 0.2066, 0.3713, 0.3606], ["O", "2i", 0.2625, 0.1566, 0.742], ["O", "2i", 0.2528, 0.9307, 0.7662], ["O", "2i", 0.2543, 0.6077, 0.4257], ["O", "2i", 0.2928, 0.3235, 0.5536], ["O", "2i", 0.4858, 0.7905, 0.0176], ["N", "2i", 0.0562, 0.6105, 0.7907], ["N", "2i", 0.1057, 0.6644, 0.9817]], "relaxed_in": "r²SCAN+rVV10", "before_relaxation": {"source": "a measured one from the Crystallography Open Database", "space_group": "P-1", "cell": {"a": 7.604, "b": 9.688, "c": 9.799, "alpha": 88.8, "beta": 69.07, "gamma": 72.85}, "sites": [["C", "2i", 0.0474, 0.3241, 0.0675], ["C", "2i", 0.2393, 0.6956, 0.3271], ["C", "2i", 0.2401, 0.5675, 0.7608], ["C", "2i", 0.2477, 0.0317, 0.6933], ["C", "2i", 0.249, 0.8782, 0.4979], ["C", "2i", 0.2525, 0.0151, 0.538], ["C", "2i", 0.2552, 0.2738, 0.4522], ["C", "2i", 0.2625, 0.1168, 0.432], ["C", "2i", 0.2626, 0.8383, 0.3589], ["C", "2i", 0.2705, 0.6034, 0.8792], ["C", "2i", 0.2832, 0.0726, 0.2905], ["C", "2i", 0.2874, 0.935, 0.2517], ["C", "2i", 0.335, 0.8926, 0.0929], ["H", "2i", 0.024, 0.387, 0.264], ["H", "2i", 0.08, 0.698, 0.069], ["H", "2i", 0.182, 0.287, 0.016], ["H", "2i", 0.223, 0.964, 0.943], ["H", "2i", 0.236, 0.812, 0.57], ["H", "2i", 0.254, 0.52, 0.388], ["H", "2i", 0.261, 0.23, 0.661], ["H", "2i", 0.307, 0.137, 0.214], ["H", "2i", 0.338, 0.518, 0.669], ["H", "2i", 0.389, 0.593, 0.896], ["O", "2i", 0.1873, 0.6739, 0.23], ["O", "2i", 0.206, 0.9738, 0.0423], ["O", "2i", 0.2253, 0.3557, 0.3584], ["O", "2i", 0.2486, 0.1521, 0.745], ["O", "2i", 0.2496, 0.9276, 0.7651], ["O", "2i", 0.2722, 0.5998, 0.4175], ["O", "2i", 0.2833, 0.3176, 0.5598], ["O", "2i", 0.4795, 0.7971, 0.0213], ["N", "2i", 0.0405, 0.6132, 0.7963], ["N", "2i", 0.0904, 0.6692, 0.9831]]}}, "values": {"formation_energy_eV_per_atom": -0.537, "energy_above_hull_meV_per_atom": 174, "cohesive_energy_eV_per_atom": 5.26, "band_gap_eV": 3.04, "gap_is_direct": true, "least_direct_gap_eV": 3.04, "density_g_per_cm3": 1.77, "volume_Å3_per_atom": 9.18, "magnetic_order": "none", "covalent_groups_of_non_metals_per_formula_unit": {"C3H5N2": 1, "C10H5O8": 1}, "dimensions_of_bonding": 0, "is_polar": false, "nearest_neighbours_Å": {"H–N": 1.02, "H–O": 1.02, "C–H": 1.07, "C–O": 1.22, "C–C": 1.36}, "neighbours": {"C1": "1 H at 1.08 Å and 2 N at 1.33 Å (N–C–N 107°)", "C2, C4, C7 and C13": "2 O at 1.22 to 1.31 Å (121 to 125° apart) and 1 C at 1.48 to 1.51 Å", "C3 and C10": "1 H at 1.07 to 1.08 Å, 1 C at 1.36 Å and 1 N at 1.37 to 1.38 Å (C–C–N 106 to 107°)", "C5 and C11": "1 H at 1.08 Å and 2 C at 1.38 to 1.40 Å (C–C–C 122 to 123°)", "C6, C8, C9 and C12": "3 C at 1.38 to 1.51 Å", "H1 and H2": "1 N at 1.02 to 1.03 Å, facing 1 O at 1.79 to 1.83 Å (N–H···O 150 to 166°)", "H3, H5, H8, H9 and H10": "1 C at 1.07 to 1.08 Å", "H4 and H6": "1 O at 1.02 to 1.03 Å, facing 1 O at 1.52 to 1.58 Å (O–H···O 170 to 175°)", "H7": "2 O at 1.09 and 1.31 Å (176° apart)", "O1, O3, O5 and O8": "1 C at 1.22 to 1.26 Å", "O2, O4 and O6": "1 H at 1.02 to 1.09 Å and 1 C at 1.30 to 1.31 Å", "O7": "1 C at 1.26 Å and 1 H at 1.31 Å", "N1 and N2": "1 H at 1.02 to 1.03 Å and 2 C at 1.33 to 1.38 Å (C–N–C 110°)"}, "lowest_mixture_of_other_formulas": [{"formula": "NH4HCO3", "space_group": "Pccn", "share_of_atoms": 0.606, "formation_energy_eV_per_atom": -0.965, "structure_is_from": "the Materials Project"}, {"formula": "C", "share_of_atoms": 0.303}, {"formula": "CO2", "space_group": "Pa-3", "share_of_atoms": 0.091, "formation_energy_eV_per_atom": -1.384, "structure_is_from": "the Materials Project"}], "energy_above_that_mixture_meV_per_atom": 174}, "measured": ["Measured at an unlisted temperature: a = 7.604 Å, b = 9.688 Å, c = 9.799 Å, α = 88.80°, β = 69.07° and γ = 72.85° (Acta Crystallographica E, 2002; COD 2201717). The relaxed volume is 5.6% smaller. In the measured cell, the relaxed fractional coordinates put every atom but H within 0.20 Å of its measured place, and every H within 0.34 Å. A measured place of H is often rough, above all where it was found with X-rays, which hardly see H and put it too near the atom that it is bonded to."], "notes_on_the_results": {"notes": ["DFT reaches this structure both by itself and after a learned potential has taken the relaxation's first steps. No distortion of lower symmetry was looked for, except any that an order of spins or orbitals brings, so the crystal may be unstable against one.", "Its volume ends 6% smaller than in the measured structure from which it began. The calculation leaves out thermal and zero-point expansion.", "The strongest bonds, judged by their lengths, form separate C₁₀H₅O₈ and C₃H₅N₂ groups, and the shortest contact between those is H–O at 1.52 Å. That joins two of one kind of part, and not parts of different kinds. Between atoms other than H it is O–O at 2.55 Å.", "No moments survive from a start with parallel spins.", "The band gap is direct, at the zone-boundary point k = (0.5, 0, 0). The valence bands are as high at a point near k = (0.32, −0.15, 0.22), to within 0.01 eV. The conduction bands are as low at the zone-boundary point k = (0.5, 0, 0.5), to within 0.01 eV. Here k is in the reciprocal axes of the conventional cell."]}, "run_times": {"relaxation_and_ground_state": ["The learned potential PET-MAD, first guess at the structure, which DFT may not use (66 atoms): 41 s on 4 vCPUs (Intel Xeon).", "r²SCAN+rVV10 single point, 2 runs (66 atoms, 18 k-points, spin-polarised): 30 to 31 s each on 16 vCPUs (Intel Xeon).", "r²SCAN+rVV10 relaxation, 5 runs (66 atoms): from 16 s (18 k-points, 2 steps) to 54 s (18 k-points, 20 steps) on 16 vCPUs, summing to 2.6 min.", "r²SCAN+rVV10 single point with band energies, 2 runs (66 atoms, 18 k-points): 24 s (bands at 47 k-points) and 31 s (bands at 90 k-points) on 16 vCPUs (AMD EPYC).", "Together these used 75 vCPU-minutes."]}}